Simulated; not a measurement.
{"formula": "K2SrOsO5", "space_group": "Immm", "property": "altermagnetism and spin splitting", "method": {"name": "r²SCAN", "program": "dft", "known_error": "Its classing of a given order agreed with a second analysis for all 137 antiferromagnets in our tests, so it is as sure as the calculated order and structure."}, "notes": ["The values leave out spin–orbit coupling.", "The remaining notes are on the crystal's structure and ground state.", "The ground state's two gaps alone don't show whether spin–orbit coupling has inverted the bands.", "The magnetic orders were compared without spin–orbit coupling, which is strong on Os, and can change which is lowest.", "r²SCAN can choose the wrong magnetic order, or give one to a crystal that really has none."], "caution": "The crystal's structure or ground state is in some doubt; see the notes after the results.", "values": {"is_altermagnet": false, "largest_spin_moment_within_a_sphere_μB": 0.73}, "structure": {"cell": {"a": 3.82, "b": 5.685, "c": 12.626}, "sites": [["K", "4i", 0, 0, 0.2816], ["Sr", "2b", 0, 0.5, 0.5], ["Os", "2d", 0.5, 0, 0.5], ["O", "2c", 0.5, 0.5, 0], ["O", "8l", 0, 0.2587, 0.1054]], "relaxed_in": "r²SCAN", "starting_structure": "a calculated one from the Alexandria database"}, "ground_state": {"method": "r²SCAN", "program": "dft", "energy_above_hull_meV_per_atom": 34, "magnetic_order": "antiferromagnetic"}, "notes_on_the_results": {"notes": ["In the calculated order, spins are opposed in all of the Os–Os pairs at 3.82 Å. The real crystal's pattern can be another.", "It isn't an altermagnet, since a translation takes one spin's atoms to the other's, which makes the two spins' bands the same at every k-point. None of the orders that were searched is one.", "The remaining notes are on the crystal's structure and ground state.", "Without a U, the gap in r²SCAN of a compound with moments on an open d shell can be several times too narrow."]}}